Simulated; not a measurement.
{"formula": "NaBH4", "space_group": "P4_2/nmc", "property": "the elastic constants, and the bulk, shear and Young's moduli", "method": {"name": "small strains, starting from the crystal as relaxed in r²SCAN", "program": "our DFT code", "run_in": "r²SCAN", "as_run": ["Our DFT code strained the relaxed crystal, in r²SCAN."], "by_quantity": ["elastic constant C₁₁, elastic constant C₁₂, elastic constant C₁₃, elastic constant C₃₃, elastic constant C₄₄, elastic constant C₆₆: r²SCAN; in the model cell's axes, which needn't be the real crystal's"], "in_general": "The cell is strained slightly along each independent direction, its atoms are relaxed, and the elastic constants are read from the stresses, in the ground state's own method and magnetic order. The moduli are Hill's means for a dense polycrystal at 0 K. They say how a perfect crystal gives at first, and nothing of when it yields or breaks. Our DFT code, VASP or ABINIT gives the forces and stresses, and our own scripts fit the constants to them. Outside our DFT code they also relax the atoms, and they correct VASP's stress for its cutoff.", "caveats": ["At room temperature it is cubic, with its BH₄ ions oriented at random. This is the ordered tetragonal form that it takes when cold."]}, "notes": ["Our DFT code strained the relaxed crystal, in r²SCAN."], "structure": {"origin_choice": 2, "cell": {"a": 4.294, "c": 5.802}, "sites": [["Na", "2a", 0.75, 0.25, 0.75], ["B", "2b", 0.75, 0.25, 0.25], ["H", "8g", 0.25, 0.5175, 0.6295]], "relaxed_in": "r²SCAN", "starting_structure": "a calculated one from the Materials Project"}, "values": {"bulk_modulus_in_GPa": 22, "shear_modulus_in_GPa": 12, "Young's_modulus_in_GPa": 31}, "notes_on_the_results": {"notes": ["Elastic constants in GPa (atoms relaxed under strains of about 1%, x along a and y in the plane of a and b): C₁₁ = 44.2, C₁₂ = 7.7, C₁₃ = 12.0, C₃₃ = 49.2, C₄₄ = 9.9, C₆₆ = 8.9.", "A polycrystal, by Hill's mean: bulk modulus 22.2 GPa, shear modulus 12.2 GPa, Young's modulus 31.0 GPa, Poisson's ratio 0.27."]}, "run_times": {"this_calculation": ["Our DFT code, r²SCAN relaxation in a fixed cell for the elastic constants, 5 runs (12 atoms, 245 k-points): from 3 s (1 step) to 14 s (5 steps) on 4 vCPUs (Intel Xeon), summing to 49 s."]}}